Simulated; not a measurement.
{"film": "amorphous InGaZnO₄", "defect": "one added H", "method": "Plane-wave PAW DFT in VASP 6.6.1, with the potentials In_d, Ga_d_GW, Zn, O and H, at 450 eV, in a periodic amorphous cell of about 72 metal atoms, made self-consistent at the one k-point (¼, ¼, ¼). Each run begins with a rough one in PBEsol, which in a charged cell gives a BRMIX warning, as it starts from neutral atoms. Every run is a single point at a structure that r²SCAN relaxed in our DFT code, in a cell that a learned potential had quenched. A defect's structure is a minimum from a search about one site. It needn't be the lowest there, nor its charge the stable one. The cell has one defect for about 100 O, and a uniform background cancels any charge. Its O are matched to the perfect film's by the least movement, which also names any vacant site, and a distance from the defect is from the nearest of that site and its H. r²SCAN and LAK are meta-GGAs, and HSE06 is a screened hybrid. A shift is a core electron's binding energy, as XPS sees it, less its element's mean in the perfect cell. An initial-state shift has no hole, and is that of the depth of r²SCAN's 1s level, for the metals too. A shift with the hole comes from the cost in total energy of taking an electron from one atom's O 1s, In 3d, Ga 2p or Zn 2p shell and out of the cell, while the valence electrons relax, without spin, and the atoms and the other core electrons are held. That cost less the 1s level's depth is set against its mean over eight O, or two atoms of that metal, drawn at random from the perfect cell, and the difference is added to the initial-state shift. A defect's cell is aligned with the perfect one on the levels of the half of the atoms that lie furthest from the defect. The atoms described are any hydroxyl's O, the nearest metal to any H on metal and, where electrons are trapped, the nearby metal or pair of metals whose spheres gain most s electrons in r²SCAN. Beside an H, those must also match the metals that hold the electrons in our DFT code. If that leaves no O or no metal, the most changed one is added, which is that within 4 Å whose 1s level the defect moves most, up or down. In, Ga and Zn count as bonded to O within 2.65, 2.35 and 2.5 Å, and to H within 2.45, 2.2 and 2.25, and H to O within 1.3.", "film's_making": "The film is modelled by 8 cubic, periodic and stoichiometric cells of 168 atoms, with no surface and no hydrogen of their own. A learned potential cooled each from a melt, at 10 K/ps from 1,900 to 700 K, at no pressure. r²SCAN relaxed the cells to zero pressure, though a cube keeps a shear stress of about 1 GPa, and aged them: it put a vacancy (neutral, and +2) or a proton at each O, or a hydride beside each metal atom, relaxed, undid that and relaxed again, and kept any form that was over 0.04 eV lower with no O–O or metal–metal bond. A wider search can still find lower ones. A sputtered or ALD film isn't made so, and its structure may differ.", "known_errors": "An initial-state shift can have the wrong sign beside a defect: in our first 450 or so defects, r²SCAN's hole added 0.4 to 1.0 eV at a hydroxyl, and took 0.3 to 1.0 eV from a metal with trapped electrons, 0.2 ± 0.1 from a hydride's metal and 0.1 ± 0.2 from an O beside a vacancy. Beside a charged defect that was alone, with no free carriers, the shifts would be roughly 0.2 eV higher for each positive charge and lower for each negative one, which can be 100% of them, and that isn't added. The few drawn atoms leave the zero of the shifts with a hole unsure by about 0.04 eV, or 8% of a shift of 0.5 eV. In five defects' cells, a cutoff of 600 eV or four k-points moved r²SCAN's shifts by at most 0.01 eV, or 2% of their mean size. Between gases, such shifts were within about 5% of those of PySCF with all electrons, though each metal had only two or three gases. No larger cell was tried, and no second code has repeated a film.", "lab_check": "Against hydroxyls' measured O 1s shifts in eight crystalline hydroxides and oxyhydroxides, r²SCAN's were 14% (0.16 eV) off on average, mostly too small, which passes our bar of 25%. LAK's and HSE06's were 12% off. In amorphous InGaZnO₄, ZnGa₂O₄ and ZnAl₂O₄, seven separations of O 1s from a metal's line, less the same in that metal's own oxide, were 92% (0.23 eV) off in r²SCAN, which misses that bar, though the sources themselves scatter by 0.1 to 0.3 eV. The shifts of metal–metal bonds in GaSe and InSe had the right sign and were 33% too small, but are too few for a test. No shift at a vacancy or a hydride was checked.", "series": "XPS shifts: added H atoms in amorphous InGaZnO₄", "cell": {"name": "cell 4, site 92", "atoms_with_no_defect": "In24 Ga24 Zn24 O96", "side_Å": 12.96, "film's_density_g/cm³": 5.84}, "charge": "−1", "hydrogen_is": "a hydroxyl", "atoms_within_4_Å_of_the_defect_or_described_below,_by_their_numbers_in_this_cell,_xyz_in_Å": "H 168: 0.00 0.00 0.00; O 87: -0.63 0.20 0.71; Zn 51: -2.34 -0.18 -0.15; Ga 37: -0.29 2.24 0.92; O 88: 1.26 2.16 -0.11; Zn 64: -0.70 -1.77 1.91; O 105: -0.03 -1.72 -2.08; O 92: 0.86 -2.53 1.00; O 151: -1.71 2.37 -0.36; O 167: -1.93 -2.19 0.42; In 16: 2.63 -1.41 0.87; O 97: 0.61 1.89 2.51; In 9: 2.53 1.51 1.48; In 23: -0.38 -3.23 -0.70; O 139: -0.28 1.17 -3.10; O 121: -2.73 -0.33 -2.01; Ga 33: -1.09 2.47 -2.14; O 117: 2.42 0.40 -2.84; In 1: 2.10 2.43 -1.94; In 18: -1.23 -0.71 -3.51; O 115: -1.32 -0.91 3.45; Zn 48: -0.04 0.60 3.78; In 8: 1.82 -1.62 -2.95", "about_this_form": ["Its H is bonded as at charge +1, and metals nearby trap the two further electrons. Except in Ga-rich films with no In, such forms nearly always lie over their site's form at +1 in HSE06, even with the Fermi level at the conduction edge.", "The film doesn't go back once this defect is undone, so its changes include a lasting rearrangement."], "atoms": [{"line": "O 1s of atom 87", "is": "a hydroxyl's O", "neighbours_(and_how_many_O_each_metal_has)": "Zn at 1.96 Å (4 O), Ga at 2.08 Å (5 O), Zn at 2.31 Å (5 O); H at 0.970 Å", "from_the_defect_Å": 0.97, "in_the_perfect_film": "In at 2.05 Å (5 O), In at 2.06 Å (5 O), In at 2.19 Å (6 O)", "moved_from_there_Å": 3.59, "initial-state_shift_in_r²SCAN_eV": 0.72, "of_which_the_change_from_the_perfect_film_eV": 1.44, "shift_with_the_hole_eV": {"r²SCAN": 1.46, "LAK": 1.56, "HSE06": 1.46}}, {"line": "In 3d of atom 16", "is": "a metal with a share of the trapped electrons", "neighbours": "O at 2.10, 2.24 and 2.30 Å; nearest metal In at 2.99 Å", "from_the_defect_Å": 3.11, "in_the_perfect_film": "O at 2.06, 2.09, 2.16, 2.17 and 2.25 Å; nearest metal Zn at 3.03 Å", "moved_from_there_Å": 0.86, "s_electrons_gained_in_r²SCAN": 0.21, "initial-state_shift_in_r²SCAN_eV": 0.93, "of_which_the_change_from_the_perfect_film_eV": 0.66, "shift_with_the_hole_eV": {"r²SCAN": 0.35, "LAK": 0.4, "HSE06": 0.36}}, {"line": "In 3d of atom 9", "is": "a metal with a share of the trapped electrons", "neighbours": "O at 2.10, 2.13, 2.15 and 2.20 Å; nearest metal Ga at 2.97 Å", "from_the_defect_Å": 3.29, "in_the_perfect_film": "O at 2.05, 2.08, 2.14, 2.14 and 2.21 Å; nearest metal Ga at 2.93 Å", "moved_from_there_Å": 0.16, "s_electrons_gained_in_r²SCAN": 0.05, "initial-state_shift_in_r²SCAN_eV": 0.18, "of_which_the_change_from_the_perfect_film_eV": 0.58, "shift_with_the_hole_eV": {"r²SCAN": -0.28, "LAK": -0.32, "HSE06": -0.31}}], "other_atoms_within_4_Å": {"columns": "the atom (and its neighbours), its distance from the defect in Å, its initial-state shift in r²SCAN, and the change in that from the perfect film, in eV", "rows": ["Zn 51 (4 O) 2.36 0.02 0.01", "Ga 37 (5 O, was 4 O) 2.44 0.08 0.01", "O 88 (In2Ga) 2.50 -0.23 0.13", "Zn 64 (5 O, was 4 O) 2.70 -0.25 -0.29", "O 105 (In3) 2.70 -0.23 0.20", "O 92 (In3Zn) 2.86 0.25 -0.02", "O 151 (Ga2Zn) 2.94 0.31 -0.12", "O 167 (In2Zn2) 2.95 -0.08 -0.44", "O 97 (InGaZn) 3.20 -0.29 -0.29", "In 23 (6 O) 3.33 -0.14 -0.12", "O 139 (InGa2) 3.33 -0.31 0.01", "O 121 (InGaZn) 3.41 -0.22 0.15", "Ga 33 (4 O) 3.45 -0.10 -0.24", "O 117 (In3Ga) 3.75 -0.30 0.26", "In 1 (6 O) 3.76 0.20 0.23", "In 18 (6 O) 3.79 -0.07 0.19", "O 115 (InZn3) 3.80 -0.19 -0.08", "Zn 48 (4 O) 3.82 -0.36 0.00", "In 8 (5 O) 3.83 0.29 0.19"]}, "initial-state_shifts_in_r²SCAN_of_the_cell's_95_O_other_than_a_hydroxyl's": {"mean_change_from_the_perfect_film_of_the_10_within_4_Å_eV": -0.02, "greatest_eV": {"here": 0.8, "at_the_same_sites_in_the_perfect_film": 1.13}, "number_over_+0.8_eV": {"here": 1, "at_the_same_sites_in_the_perfect_film": 1}}, "rough_addition_to_the_shifts_beside_the_defect_if_it_were_alone,_with_no_background_or_free_carriers,_as_a_point_charge_in_the_film's_calculated_static_permittivity_eV": -0.2, "mean_seconds_for_one_hole_on_16_vCPUs,_with_the_last_two_starting_from_r²SCAN's_orbitals": {"the start in PBEsol": 216, "r²SCAN": 355, "LAK": 449, "HSE06": 2400}, "run_times": ["r²SCAN ground state, with core levels and field gradients, in VASP, 2 runs (168 to 169 atoms): 658 to 1,881 s each on 16 vCPUs (AMD EPYC, Intel Xeon).", "single points with a core hole in r²SCAN, then LAK, then HSE06, in VASP, 3 runs (169 atoms): 2,661 to 3,989 s each on 16 vCPUs (AMD EPYC, Intel Xeon).", "LAK ground state, with core levels and field gradients, in VASP (169 atoms): 663 s on 16 vCPUs (Intel Xeon).", "HSE06 ground state, with core levels and field gradients, in VASP (169 atoms): 3,036 s on 16 vCPUs (AMD EPYC)."]}